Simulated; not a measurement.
{"formula": "In2TiO5", "space_group": "Pnma", "property": "point defect", "of": {"defect": "Mg on In's site", "site": ["In", "4c", 0.1725, 0.25, 0.7395]}, "method": {"name": "r²SCAN supercell at one k-point, searched from several starting structures in PBEsol, relaxed in VASP, given its energies by single points in our DFT code, corrected for its size, and set against HSE06's band edges", "program": "VASP 6.6.1 for the supercells' structures, with our DFT code for their energies, our DFT code for the band edges and the permittivity, and pydefect 0.10.1 for the correction", "known_error": "Twenty-four acceptors' levels were 0.26 eV from measured ones on average, and mostly too deep; formation energies were 0.5 eV off for Schottky and Frenkel pairs, nearly all in halides, and a like calculation of neutral oxygen vacancies was 0.8 eV off. All those tests but the oxygen vacancies' had VASP's energies for the supercells, and not our DFT code's. The cells weren't relaxed again in our DFT code, which would usually change the energies only slightly."}, "notes": ["Its structure at a charge of +1 isn't described here, and may differ by bonds that are broken or made. Only the nearest neighbours are listed, so longer bonds may be left out. In such a compound of Ti, HSE06's gap may be too wide as well as too narrow, and the levels' depths err with it. The edges' error also passes into the formation energies of charged states, and of those with a shallow or localised carrier.", "The remaining notes are on the crystal's structure and ground state.", "The gap in r²SCAN is typically 20 to 30% too narrow, by our tests."], "caution": "Some of these results are doubtful; see the notes after them.", "values": {"host_band_gap_eV": 3.69, "stable_charges": null, "transition_levels": [{"charges": "+2/+1", "above_valence_band_eV": null, "below_conduction_band_eV": null}, {"charges": "+1/-1", "above_valence_band_eV": null, "below_conduction_band_eV": null}], "formation_energy_with_fermi_level_at_valence_band_top_eV": {"+2": null, "+1": null, "-1": 3.11}, "formation_energy_with_fermi_level_in_mid_gap_eV": 1.26, "growth_for_these_energies": {"favours_the_defect": "most", "chemical_potentials_from_elements_at_0_K_eV": {"Mg": -5.14, "In": -2.98}, "in_equilibrium_with": ["O₂ gas at 1000 K and 1 bar", "solid In₂O₃ from the Materials Project", "solid MgTi₂O₅ from the Materials Project"]}, "unpaired_electrons": {"+2": null, "+1": null, "-1": 0}}, "structure": {"cell": {"a": 7.277, "b": 3.5, "c": 14.955}, "sites": [["In", "4c", 0.0999, 0.25, 0.0835], ["In", "4c", 0.1725, 0.25, 0.7395], ["Ti", "4c", 0.1088, 0.25, 0.4222], ["O", "4c", 0.2411, 0.25, 0.3195], ["O", "4c", 0.3464, 0.25, 0.4957], ["O", "4c", 0.3714, 0.25, 0.1487], ["O", "4c", 0.4264, 0.25, 0.9545], ["O", "4c", 0.4391, 0.25, 0.6756]], "relaxed_in": "r²SCAN", "starting_structure": "a calculated one from the Materials Project"}, "ground_state": {"method": "r²SCAN", "program": "our DFT code", "energy_above_hull_meV_per_atom": 0, "magnetic_order": "none"}, "notes_on_the_results": {"notes": ["Charges from +3 to −1 were calculated, in a supercell of 128 atoms whose images lie 10.1 Å apart. There, at one mean-value k-point, away from Γ, VASP relaxed 14 defect structures with PBEsol, and then, with r²SCAN, the best at each charge that the defect held. A relaxation stops, often at its first step in the second functional, once it is predicted to gain under 4 meV more in the first or 8 meV in the second, and that gain is counted. One that runs out of steps may have up to 50 meV left. The size correction (after Kumagai and Oba) uses a static permittivity of 18 to 28 by axis. Of two sites it is on the one that is lowest at a charge of −1, by 0.19 eV in PBEsol. Its other charges were started only there, and on another site its levels may differ.", "Aligned by the mean electrostatic potential, HSE06's valence-band top lies 0.70 eV below r²SCAN's, and its conduction-band bottom 0.25 eV above r²SCAN's, whose gap is 2.74 eV with the supercell's settings. Unless it is said below, a deep level stays put while those edges move, so its depth changes by that edge's shift.", "The formation energies and levels are from single points in our DFT code with r²SCAN, at the same k-point, on the structures that VASP relaxed: the perfect cell's and the defect's at charges of +3, +2, +1 and −1, and also as the trapped hole distorts it. The elements' energies are our DFT code's too, as the chemical potentials are. The structures, the spins, the orbitals that decide which states count and the relaxation that follows a capture are VASP's. So are r²SCAN's own gap and band edges above.", "At a charge of −1, it has 6 O at 2.07 to 2.27 Å, where In had 6 O at 2.12 to 2.24 Å. At a charge of +2, with one unpaired electron and 86% of the atoms' spin on two O, it has 6 O at 1.96 to 2.22 Å, where In had 6 O at 2.12 to 2.24 Å, and lies 0.4 Å off the site, and one O atom has moved 1.2 Å off its site.", "The following capture's numbers are only for information, and aren't settled, since one of its two states is never stable. At a charge of 0 the defect can capture an electron from the conduction-band bottom, which frees 2.78 eV. The atoms then move, by 2.4 amu^½ Å in mass-weighted distance, and give 1.16 eV to phonons, so the emission peaks at 1.62 eV. Of that relaxation, 0.24 eV is the correction for the cell's size, mostly for the ions' polarisation beyond it. The motion and its forces are only those within the cell. By the forces that set off that motion, the phonons' mean energy is 58 meV, and so the Huang–Rhys factor is 20. That makes the band 0.61 eV wide at half its height in the cold, and 0.68 eV at 300 K. The two states' parabolas cross 0.57 eV up, which is the classical barrier to capture without light. Any error in HSE06's gap passes into these energies. This capture is at the level (0/−1), 0.91 eV above the valence-band top and 2.78 eV below the conduction-band bottom. That isn't among the levels above, since the state at a charge of 0 misses being stable by 0.07 eV where it comes nearest. In that state the hole traps itself. 70% of its orbital is on one O, with 15% in all on two more O nearby. The first O's bond to Ti, of 1.79 Å, lengthens by 0.17 Å, its bond to Mg, of 2.13 Å, lengthens by 0.07 Å, and its bond to In, of 2.21 Å, lengthens by 0.10 Å.", "The closed shell at a charge of +1 came out unstable beside a stable open one, from whose structure it wasn't started. So a lower form or spin of it may have been missed, and its energy and levels aren't settled.", "With the Fermi level at the valence-band top, the formation energy is 2.20 eV at a charge of 0. By these runs that charge is never stable.", "O₂ is taken as no richer than at 1000 K and 1 bar, and all else is at 0 K. With the Fermi level less than 0.58 eV below the conduction-band bottom its energy is below zero, so it would form until it had pushed the Fermi level back.", "With two or more holes, this defect may have a lower structure than the search found, since two O atoms can then bond, and not every pair was tried. So the values that this is likeliest to change aren't given, and the others are for the structures that were found."]}, "run_times": {"this_property": ["Our DFT code, r²SCAN single point, 7 runs: from 18 s (32 atoms, 30 k-points) to 4.2 min (128 atoms, 1 k-point, spin-polarised, charged cell) on 4 vCPUs, summing to 12 min.", "Our DFT code, HSE06 single point with band energies (32 atoms, 30 k-points, bands at 3 k-points): 3.9 min on 16 vCPUs (AMD EPYC).", "Our DFT code, r²SCAN single point with band energies (32 atoms, 64 k-points, bands at 4 k-points): 13 s on 16 vCPUs (AMD EPYC).", "Our DFT code, r²SCAN single point with band energies (32 atoms, 64 k-points, bands at 14 k-points): 58 s on 4 vCPUs (Intel Xeon).", "Our DFT code, r²SCAN DFPT Γ-point phonons, permittivity and Born charges with their ground state (32 atoms, 42 k-points, further k-points of its own for the field's response): 1.8 min on 16 vCPUs (AMD EPYC).", "pydefect, finite-size charge corrections, 25 runs: 2 to 5 s each on 4 vCPUs, summing to 59 s.", "Its runs, timed or not, include those on the perfect crystal, and any on an element, but not those behind its hull of competing phases."]}}